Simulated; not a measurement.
{"material": "Ga(010) on Ta-ended TaN(10−12) (tungsten carbide structure)", "family": "metal films on conducting carbides and nitrides", "design": {"metal": "Ga(010)", "substrate": "theta-TaN(10-12):Ta"}, "interface": "Ga(010) on Ta-ended TaN(10−12) (tungsten carbide structure)", "metal_structure": "α-gallium", "model": "A clean film on a clean face, at 0 K. It is strained to a common cell with at least six of its atoms to a layer, and never to a smaller one or a multiple of that, even where the two lattices match, so it usually meets the face at many different sites. The work of adhesion is the work to part them, or twice the metal's surface energy if that is less. The contact angle follows from it by the Young–Dupré equation.", "method": "r²SCAN+rVV10 with PAW at 450 eV, in the DFT code. The learned potential PET-MAD searched for the face's reconstruction and the film's placing, and DFT relaxed the lowest that it found, with the ceramic's lower half held and the film's outer layers rigid. There is no dipole correction. Each material's crystal and surface energy, and an insulator's band edges, were calculated once beforehand, and aren't among this design's timed runs.", "check_against_measurements": {"summary": "The work of adhesion was compared with published wetting, mostly read at second hand (Samsonov 1980, Xiao 1996, Nicholas 1998, Frage 2002, and others). Nearly all is of liquid drops, whose works were divided by 0.78, the median ratio of the liquids' measured tensions to the calculated surface energies. Only six pairs on these crystals were scored, too few for a verdict. Changes between Ag, Cu, Co and Ni on TiN were 0.89 J/m² off, against 1.68 for predicting none. The one change of substrate was 2.7 J/m² off, against a single doubtful angle for Co on ZrN, so the least change is supported only for a change of metal. On TiN and TiC, Ag, Cu, Co and Sn came out 0.5 to 1.2 J/m² too high. Pairs that reacted in the laboratory or were disputed were left out, though some are allowed here, such as Co on TiC. The angle was not scored, and the height is unchecked. Those six are all on the rock salt structure. Two that were found later, Cu on Mo₂C and Ag on Ti₂SnC, were missed by 0.1 and 0.2 J/m². The second was calculated to wet fully, so its value is just twice silver's surface energy. The other structures are unchecked, as are films of Sb, Bi and compounds.", "properties": {"work of adhesion": {"bar": "missed, with an error in a change of 1.30 J/m² where at most 0.45 was allowed, on 4 independent changes where 8 were needed", "least_change_taken_as_resolved": "1.5 J/m²"}}}, "warnings": ["This face's ending names its highest atoms, or an ionic crystal's highest cation, which needn't make up its whole outer plane."], "caution": "Some of these results are doubtful; see the notes after them.", "work_of_adhesion_J_per_m2": 2.64, "work_to_part_J_per_m2": 3.27, "work_to_part_before_sides_relax_J_per_m2": 4.21, "work_to_part_by_PET_MAD_J_per_m2": 3.38, "given_back_as_sides_relax_J_per_m2": {"film": 0.27, "ceramic": 0.67}, "contact_angle_degrees": 0, "metal_surface_energy_J_per_m2": 1.32, "ceramic_surface_energy_mean_of_both_faces_J_per_m2": 3.75, "first_layer_above_highest_ceramic_atom_angstrom": 1.1, "first_layer_to_nearest_ceramic_atom": {"Ga–N": {"least_angstrom": 2.88, "mean_angstrom": 3.25, "film_atoms": 8, "film_atoms_near_the_least": 4, "near_means_within_angstrom": 0.35}, "Ga–Ta": {"least_angstrom": 2.61, "mean_angstrom": 2.72, "film_atoms": 8, "film_atoms_near_the_least": 8, "near_means_within_angstrom": 0.35}}, "in_the_top_angstrom_of_a_cell_of_the_bare_face": "1 Ta and 1 N", "area_angstrom2": 85.5, "film_principal_strains": [0.035, 0.0307], "angle_as_laid_between_film_shortest_in_plane_bond_and_face_shortest_repeat_degrees": 38.0, "k_mesh": [4, 2, 1], "crystals": ["TaN is indexed in P-6m2, with a = 2.930 Å, c = 2.880 Å, as DFT relaxed it. It started from the Crystallography Open Database's entry 1538016, which PET-MAD relaxed first.", "Ga is indexed in Cmce, with a = 4.461 Å, b = 7.564 Å, c = 4.491 Å, as DFT relaxed it."], "structure_relaxed_by_PET_MAD": {"cell_angstrom": [[-3.9, 5.237, 0.0], [-10.473, -7.855, 0.0], [0.0, 0.0, 29.843]], "elements": ["N", "N", "N", "N", "N", "Ta", "Ta", "Ta", "Ta", "Ta", "N", "N", "N", "N", "N", "Ta", "Ta", "Ta", "Ta", "Ta", "N", "N", "N", "N", "N", "Ta", "Ta", "Ta", "Ta", "Ta", "N", "N", "N", "N", "N", "Ta", "Ta", "Ta", "Ta", "Ta", "N", "N", "N", "N", "N", "Ta", "Ta", "Ta", "Ta", "Ta", "N", "N", "N", "N", "N", "Ta", "Ta", "Ta", "Ta", "Ta", "N", "N", "N", "N", "N", "Ta", "Ta", "Ta", "Ta", "Ta", "Ga", "Ga", "Ga", "Ga", "Ga", "Ga", "Ga", "Ga", "Ga", "Ga", "Ga", "Ga", "Ga", "Ga", "Ga", "Ga", "Ga", "Ga", "Ga", "Ga", "Ga", "Ga", "Ga", "Ga", "Ga", "Ga", "Ga", "Ga", "Ga", "Ga", "Ga", "Ga", "Ga", "Ga", "Ga", "Ga", "Ga", "Ga", "Ga", "Ga", "Ga", "Ga", "Ga", "Ga", "Ga", "Ga", "Ga", "Ga"], "positions_angstrom": [[-10.306, -6.3, 5.5], [-8.992, -3.681, 5.5], [-7.677, -1.063, 5.5], [-5.048, 4.174, 5.5], [-6.362, 1.555, 5.5], [-10.51, -4.558, 6.269], [-9.195, -1.94, 6.269], [-7.881, 0.678, 6.269], [-1.351, 0.678, 6.269], [-2.666, -1.94, 6.269], [-11.066, -1.0, 6.782], [-5.852, -3.619, 6.782], [-4.537, -1.0, 6.782], [-12.381, -3.619, 6.782], [-3.222, 1.618, 6.782], [-12.985, -1.676, 7.394], [-7.77, -4.294, 7.394], [-6.456, -1.676, 7.394], [-3.826, 3.561, 7.394], [-5.141, 0.942, 7.394], [-9.772, -3.289, 8.01], [-8.457, -0.671, 8.01], [-7.142, 1.947, 8.01], [-11.086, -5.908, 8.01], [-1.928, -0.671, 8.01], [-11.711, -3.955, 8.775], [-10.396, -1.337, 8.775], [-9.082, 1.282, 8.775], [-2.552, 1.282, 8.775], [-3.867, -1.337, 8.775], [-8.435, -5.6, 9.154], [-7.12, -2.982, 9.154], [-5.805, -0.364, 9.154], [-13.649, -2.982, 9.154], [-4.491, 2.255, 9.154], [-9.055, -3.651, 10.013], [-7.747, -1.027, 10.026], [-6.437, 1.596, 10.02], [-10.388, -6.27, 10.01], [-5.122, 4.223, 10.01], [-10.991, -2.681, 10.453], [-9.68, -0.06, 10.468], [-4.476, -2.67, 10.463], [-12.328, -5.277, 10.458], [-3.177, -0.043, 10.455], [-12.998, -3.306, 11.271], [-11.629, -0.726, 11.248], [-6.428, -3.334, 11.26], [-3.806, 1.921, 11.264], [-5.129, -0.697, 11.265], [-8.361, -2.366, 11.731], [-7.067, 0.279, 11.741], [-5.744, 2.91, 11.724], [-9.685, -4.999, 11.723], [-0.586, 0.291, 11.559], [-10.31, -3.047, 12.548], [-9.014, -0.38, 12.6], [-7.707, 2.266, 12.568], [-11.654, -5.643, 12.55], [-2.514, -0.373, 12.533], [-12.191, -2.04, 12.802], [-7.062, -4.708, 12.795], [-5.76, -2.002, 12.808], [-3.08, 3.191, 12.802], [-4.433, 0.593, 12.804], [-12.796, -3.343, 14.284], [-8.867, -5.485, 13.781], [-7.511, -2.859, 13.822], [-4.852, 2.554, 13.848], [-6.299, -0.164, 13.826], [-8.714, 1.384, 14.921], [-10.123, -3.454, 15.17], [-15.26, -2.364, 14.58], [-15.064, -7.367, 15.803], [-8.607, -1.084, 15.384], [-13.338, -1.505, 16.18], [-12.949, -5.779, 15.423], [-17.69, -4.349, 15.051], [-10.673, -1.311, 16.747], [-9.972, -4.683, 17.506], [-15.527, -4.888, 16.647], [-16.638, -9.885, 16.43], [-11.512, 0.944, 16.178], [-12.287, -3.757, 16.922], [-16.636, -2.608, 16.873], [-6.99, 0.61, 16.77], [-8.26, -3.576, 19.137], [-12.828, -2.922, 19.137], [-13.496, -7.504, 19.137], [-18.064, -6.849, 19.137], [-9.655, 2.845, 19.137], [-10.323, -1.737, 19.137], [-14.891, -1.083, 19.137], [-15.56, -5.665, 19.137], [-12.494, -0.631, 20.562], [-13.162, -5.213, 20.562], [-17.73, -4.558, 20.562], [-7.925, -1.285, 20.562], [-9.989, 0.554, 20.562], [-10.657, -4.028, 20.562], [-15.226, -3.374, 20.562], [-15.894, -7.956, 20.562], [-9.875, 1.333, 22.918], [-10.544, -3.249, 22.918], [-15.112, -2.594, 22.918], [-15.78, -7.176, 22.918], [-8.039, -2.064, 22.918], [-12.607, -1.41, 22.918], [-13.276, -5.992, 22.918], [-17.844, -5.337, 22.918], [-10.21, -0.958, 24.343], [-10.878, -5.54, 24.343], [-15.446, -4.886, 24.343], [-16.114, -9.468, 24.343], [-12.273, 0.881, 24.343], [-12.941, -3.701, 24.343], [-17.51, -3.046, 24.343], [-7.705, 0.227, 24.343]]}, "structure_relaxed_by_DFT": {"cell_angstrom": [[-3.9, 5.237, 0.0], [-10.473, -7.855, 0.0], [0.0, 0.0, 29.843]], "elements": ["N", "N", "N", "N", "N", "Ta", "Ta", "Ta", "Ta", "Ta", "N", "N", "N", "N", "N", "Ta", "Ta", "Ta", "Ta", "Ta", "N", "N", "N", "N", "N", "Ta", "Ta", "Ta", "Ta", "Ta", "N", "N", "N", "N", "N", "Ta", "Ta", "Ta", "Ta", "Ta", "N", "N", "N", "N", "N", "Ta", "Ta", "Ta", "Ta", "Ta", "N", "N", "N", "N", "N", "Ta", "Ta", "Ta", "Ta", "Ta", "N", "N", "N", "N", "N", "Ta", "Ta", "Ta", "Ta", "Ta", "Ga", "Ga", "Ga", "Ga", "Ga", "Ga", "Ga", "Ga", "Ga", "Ga", "Ga", "Ga", "Ga", "Ga", "Ga", "Ga", "Ga", "Ga", "Ga", "Ga", "Ga", "Ga", "Ga", "Ga", "Ga", "Ga", "Ga", "Ga", "Ga", "Ga", "Ga", "Ga", "Ga", "Ga", "Ga", "Ga", "Ga", "Ga", "Ga", "Ga", "Ga", "Ga", "Ga", "Ga", "Ga", "Ga", "Ga", "Ga"], "positions_angstrom": [[-10.306, -6.3, 5.5], [-8.992, -3.681, 5.5], [-7.677, -1.063, 5.5], [-5.048, 4.174, 5.5], [-6.362, 1.555, 5.5], [-10.51, -4.558, 6.269], [-9.195, -1.94, 6.269], [-7.881, 0.678, 6.269], [-1.351, 0.678, 6.269], [-2.666, -1.94, 6.269], [-11.066, -1.0, 6.782], [-5.852, -3.619, 6.782], [-4.537, -1.0, 6.782], [-12.381, -3.619, 6.782], [-3.222, 1.618, 6.782], [-12.985, -1.676, 7.394], [-7.77, -4.294, 7.394], [-6.456, -1.676, 7.394], [-3.826, 3.561, 7.394], [-5.141, 0.942, 7.394], [-9.772, -3.289, 8.01], [-8.457, -0.671, 8.01], [-7.142, 1.947, 8.01], [-11.086, -5.908, 8.01], [-1.928, -0.671, 8.01], [-11.711, -3.955, 8.775], [-10.396, -1.337, 8.775], [-9.082, 1.282, 8.775], [-2.552, 1.282, 8.775], [-3.867, -1.337, 8.775], [-8.435, -5.6, 9.154], [-7.12, -2.982, 9.154], [-5.805, -0.364, 9.154], [-13.649, -2.982, 9.154], [-4.491, 2.255, 9.154], [-9.051, -3.647, 10.006], [-7.746, -1.027, 10.014], [-6.437, 1.593, 10.011], [-10.381, -6.261, 9.997], [-5.125, 4.213, 9.994], [-10.995, -2.684, 10.449], [-9.679, -0.056, 10.46], [-4.474, -2.671, 10.448], [-12.311, -5.271, 10.445], [-3.172, -0.049, 10.433], [-12.999, -3.308, 11.254], [-11.619, -0.722, 11.245], [-6.42, -3.342, 11.246], [-3.803, 1.911, 11.234], [-5.121, -0.704, 11.237], [-8.34, -2.361, 11.731], [-7.052, 0.268, 11.734], [-5.744, 2.901, 11.712], [-9.678, -4.993, 11.719], [-0.572, 0.284, 11.543], [-10.28, -3.033, 12.538], [-8.992, -0.374, 12.592], [-7.688, 2.249, 12.556], [-11.653, -5.69, 12.545], [-2.518, -0.369, 12.517], [-12.176, -2.032, 12.802], [-7.048, -4.702, 12.82], [-5.735, -2.03, 12.796], [-3.097, 3.185, 12.766], [-4.426, 0.588, 12.778], [-12.744, -3.403, 14.19], [-8.826, -5.465, 13.786], [-7.504, -2.831, 13.77], [-4.862, 2.497, 13.801], [-6.192, -0.187, 13.804], [-8.487, 1.373, 14.999], [-10.144, -3.42, 15.178], [-15.175, -2.484, 14.532], [-14.987, -7.309, 15.878], [-8.7, -1.085, 15.303], [-13.309, -1.556, 16.191], [-12.843, -5.883, 15.277], [-17.644, -4.254, 14.998], [-10.728, -1.242, 16.671], [-10.038, -4.682, 17.481], [-15.427, -4.784, 16.576], [-16.647, -10.045, 16.335], [-11.684, 1.011, 16.177], [-12.368, -3.883, 16.857], [-16.486, -2.547, 16.87], [-6.869, 0.291, 16.816], [-8.315, -3.589, 19.055], [-12.883, -2.935, 19.055], [-13.552, -7.517, 19.055], [-18.12, -6.862, 19.055], [-9.71, 2.832, 19.055], [-10.379, -1.75, 19.055], [-14.947, -1.096, 19.055], [-15.615, -5.678, 19.055], [-12.549, -0.644, 20.48], [-13.217, -5.226, 20.48], [-17.786, -4.571, 20.48], [-7.981, -1.298, 20.48], [-10.044, 0.541, 20.48], [-10.713, -4.041, 20.48], [-15.281, -3.387, 20.48], [-15.949, -7.969, 20.48], [-9.931, 1.32, 22.837], [-10.599, -3.262, 22.837], [-15.167, -2.608, 22.837], [-15.836, -7.19, 22.837], [-8.094, -2.078, 22.837], [-12.663, -1.423, 22.837], [-13.331, -6.005, 22.837], [-17.899, -5.35, 22.837], [-10.265, -0.971, 24.262], [-10.933, -5.553, 24.262], [-15.502, -4.899, 24.262], [-16.17, -9.481, 24.262], [-12.328, 0.868, 24.262], [-12.997, -3.714, 24.262], [-17.565, -3.059, 24.262], [-7.76, 0.214, 24.262]]}, "work_of_adhesion_is_capped": "The calculated work to part is larger than the metal's own work of cohesion, so the work of adhesion is the latter. The work to part is the interface's, and a margin of under about 0.1 J/m² doesn't settle which would break first.", "notes_on_the_results": {"known_limit": "The work to part is the strained film's, while the metal's surface energy is the unstrained one. The contact angle, the cap on the work of adhesion and any interface energy therefore mix the two, and may be biased where the strain changes the film's area by over 5%, as it does in this cell. The size of that bias wasn't calculated. ", "warnings": ["The first layer's atoms have moved sideways against one another by 0.7 Å in rms, so that layer has turned or rearranged under the rest of the film, and the results are for that structure. In PET-MAD this placing takes 3.38 J/m² to part, against a median of 3.36 for all 16.", "The ceramic's top, from which the height is taken, is at its highest Ta, and 0.53 Å above the bare face's. Of the atoms in its outer 1 Å, 5 of 5 Ta have risen by 0.11 to 0.53 Å. The rest have kept their heights within 0.1 Å.", "Ga(010) is a costly face of α-Ga (1.32 J/m², against 0.75 for (100) by the same method), so it overstates how strongly gallium can hold."]}, "run_times": ["search of a film's placings with PET-MAD (118 atoms): 294 s on 16 vCPUs (AMD EPYC).", "r²SCAN+rVV10 relaxation of a slab, 6 runs (48 to 118 atoms): 38 to 1,761 s each on 16 vCPUs (AMD EPYC, Intel Xeon)."]}